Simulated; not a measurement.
{"formula": "Hf4Co7Si6", "space_group": "Im-3m", "property": "optical response and colour of a metal", "method": {"name": "r²SCAN", "program": "dft", "known_error": "In our tests on 21 metals, its reflectance near 633 nm missed the measured one by 4 percentage points in the median, but by 19 to 28 in copper, TiN and AuAl₂, and in an earlier test by 38 in VN."}, "notes": ["The spectrum is that of independent particles, without local fields or spin–orbit coupling. The free electrons' damping isn't calculated, but taken as 0.1 eV. The transitions between bands are smeared by 0.1 eV, and their lifetimes, which would smooth peaks and dips, are left out.", "A reflectance is a flat surface's at normal incidence, and the colour is that of its mirror reflection in daylight. They and ε are means over polarisations. The film is free-standing and has that mean ε, and the sunlight is AM1.5G. The sphere is far smaller than the wavelength, and a value for a range is a mean over photon energy.", "These are the figures of the magnetic order that is given, and can change much with that order. The plasma energy and colour can be far off if the moments are false.", "The lowest plasmon is taken as the first energy at which ε₁ rises through zero with an ε₂ under 2, or under 5 if that zero is sharp. The strongest peak of energy loss can lie far higher. Over 8 eV ε₁ often grazes zero, so the plasmon can be many eV wide, and another zero could have counted. Its energy hasn't been tested against measurement."], "caution": "The crystal's structure or ground state is in some doubt; see the notes after the results.", "structure": {"cell": {"a": 7.643}, "sites": [["Hf", "8c", 0.25, 0.25, 0.25], ["Co", "2a", 0, 0, 0], ["Co", "12d", 0.25, 0, 0.5], ["Si", "12e", 0.3255, 0, 0]], "relaxed_in": "r²SCAN", "starting_structure": "a calculated one from the Open Quantum Materials Database"}, "values": {"unscreened_plasma_energy_of_free_electrons_eV": 1.4, "lowest_plasmon_eV": 20.37, "interband_onset_eV": null, "reflectance_percent": {"450 nm": 52, "550 nm": 49, "633 nm": 58, "650 nm": 59}, "permittivity_at_633_nm": {"ε1": 2.9, "ε2": 29}, "interband_ε2": {"0.5 eV": 2.2, "0.75 eV": 2.3, "1 eV": 25, "1.25 eV": 22, "1.5 eV": 40, "2 eV": 28, "3 eV": 16, "5 eV": 11}, "colour_CIELAB": {"L*": 77, "a*": 6, "b*": 1, "C*": 6}, "sunlight_absorbed_by_an_opaque_piece_percent": 46, "daylight_through_a_10_nm_film_percent": 21, "absorption_of_a_small_sphere_in_water_um2_per_um3": {"400 to 700 nm": 12, "700 to 1350 nm": 2.1}, "mean_interband_ε2_from_800_to_2500_nm": 18}, "ground_state": {"method": "r²SCAN", "program": "dft", "energy_above_hull_meV_per_atom": 0, "magnetic_order": "ferromagnetic"}, "notes_on_the_results": {"notes": ["The mean ε₁ first rises through zero at 0.31 eV, but with an ε₂ of 18 that is too damped to count as a plasmon. The lowest zero that is sharp, or has little loss, is the plasmon at 20.37 eV.", "Up to 8 eV, the mean ε₂ of the transitions between bands has a local peak of 42 at 1.6 eV. It is already over 1 at 0.3 eV, the lowest energy that is looked at, so no onset is given. A clear window, in which it stays under 1 just above the plasmon, is looked for only where the plasmon lies under 5 eV.", "The absorption of a small sphere of it in water has no strong, clear peak between 0.5 and 5 eV, but rises to 41 μm² per μm³ by 5 eV. The sphere's plasmon needs ε₁ near −3.5 and a small ε₂.", "The remaining notes are on the crystal's structure and ground state.", "DFT often gives a metal weak moments that the real one lacks, so this one's may not be real."]}, "run_times": {"this_property": ["r²SCAN single point with independent-particle optics (17 atoms, 8×8×8 k-mesh, 252 bands, k·p interpolation between the k-points, spin-polarised): 78 s on 16 vCPUs (Intel Xeon)."]}}